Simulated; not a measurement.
{"material": "Ti(0001) on BN(110) (zinc blende structure)", "family": "metal films on ceramics with which they would react", "design": {"metal": "Ti(0001)", "substrate": "cBN(110)"}, "interface": "Ti(0001) on BN(110) (zinc blende structure)", "metal_structure": "hcp", "model": "A clean film on a clean face, at 0 K. It is strained to a common cell with at least six of its atoms to a layer, and never to a smaller one or a multiple of that, even where the two lattices match, so it usually meets the face at many different sites. The work of adhesion is the work to part them, or twice the metal's surface energy if that is less. The contact angle follows from it by the Young–Dupré equation.", "method": "r²SCAN+rVV10 with PAW at 450 eV, in the DFT code. The learned potential PET-MAD searched for the face's reconstruction and the film's placing, and DFT relaxed the lowest that it found, with the ceramic's lower half held and the film's outer layers rigid. There is no dipole correction. Each material's crystal and surface energy, and an insulator's band edges, were calculated once beforehand, and aren't among this design's timed runs.", "check_against_measurements": {"summary": "This method failed its check. On 45 pairs that would react, changes in the work of adhesion were 1.3 J/m² from those of liquid drops, mostly read at second hand, where 0.45 was allowed and predicting none gives 0.94. Under half of the large changes had the right sign. The drops' works were divided by 0.78, for temperature. A real drop lies on the products of its reaction, while this film lies on the unreacted crystal. The angle was not scored, and the height and any barrier are unchecked.", "properties": {}}, "known_limit": "The work to part is the strained film's, while the metal's surface energy is the unstrained one. The contact angle, the cap on the work of adhesion and any interface energy therefore mix the two, and may be biased where the strain changes the film's area by over 5%, as it does in this cell. The size of that bias wasn't calculated.", "work_of_adhesion_J_per_m2": 3.65, "work_to_part_J_per_m2": 3.65, "work_to_part_before_sides_relax_J_per_m2": 4.97, "work_to_part_by_PET_MAD_J_per_m2": 3.13, "given_back_as_sides_relax_J_per_m2": {"film": 0.14, "ceramic": 1.18}, "contact_angle_degrees": 59, "metal_surface_energy_J_per_m2": 2.4, "ceramic_surface_energy_mean_of_both_faces_J_per_m2": 3.31, "first_layer_above_highest_ceramic_atom_angstrom": 1.77, "first_layer_to_nearest_ceramic_atom": {"Ti–B": {"least_angstrom": 2.33, "mean_angstrom": 2.44, "film_atoms": 7, "film_atoms_near_the_least": 6, "near_means_within_angstrom": 0.35}, "Ti–N": {"least_angstrom": 1.96, "mean_angstrom": 2.12, "film_atoms": 7, "film_atoms_near_the_least": 6, "near_means_within_angstrom": 0.35}}, "in_the_top_angstrom_of_a_cell_of_the_bare_face": "1 N and 1 B", "area_angstrom2": 55.2, "film_principal_strains": [0.0558, 0.0057], "angle_as_laid_between_film_shortest_in_plane_bond_and_face_shortest_repeat_degrees": 31.2, "k_mesh": [5, 3, 1], "electron_barrier_with_HSE06_edges_eV": 3.16, "ceramic_HSE06_gap_on_its_mesh_eV": 5.8, "barrier_range_over_the_middle_atoms_eV": 0.27, "barrier_definition": "The bulk's HSE06 conduction edge, lined up on the electrostatic potential at the slab's middle atoms, less the slab's r²SCAN+rVV10 Fermi level. The range is the span of those atoms' line-ups. That span is between single sites of a thin, relaxed slab, and isn't the mean's error. In 173 test designs the innermost atoms alone moved the mean by at most about 0.25 eV.", "bulk_HSE06_and_r2SCAN_edges_seconds_on_16_CPUs": 7, "structure_relaxed_by_PET_MAD": {"cell_angstrom": [[-5.101, 0.0, 0.0], [-2.55, -10.82, 0.0], [0.0, 0.0, 27.437]], "elements": ["B", "B", "B", "B", "B", "B", "N", "N", "N", "N", "N", "N", "B", "B", "B", "B", "B", "B", "N", "N", "N", "N", "N", "N", "B", "B", "B", "B", "B", "B", "N", "N", "N", "N", "N", "N", "B", "B", "B", "B", "B", "B", "N", "N", "N", "N", "N", "N", "B", "B", "B", "B", "B", "B", "N", "N", "N", "N", "N", "N", "B", "B", "B", "B", "B", "B", "N", "N", "N", "N", "N", "N", "B", "B", "B", "B", "B", "B", "N", "N", "N", "N", "N", "N", "Ti", "Ti", "Ti", "Ti", "Ti", "Ti", "Ti", "Ti", "Ti", "Ti", "Ti", "Ti", "Ti", "Ti", "Ti", "Ti", "Ti", "Ti", "Ti", "Ti", "Ti", "Ti", "Ti", "Ti", "Ti", "Ti", "Ti", "Ti"], "positions_angstrom": [[-3.825, -5.598, 5.712], [-3.825, -1.991, 5.712], [-6.375, -5.598, 5.712], [-1.275, -1.991, 5.712], [-3.825, -9.204, 5.712], [-6.375, -9.204, 5.712], [-5.1, -6.26, 5.5], [-5.1, -2.654, 5.5], [-2.55, -6.26, 5.5], [-2.55, -2.654, 5.5], [-5.1, -9.867, 5.5], [-2.55, -9.867, 5.5], [-5.1, -7.226, 6.72], [-5.1, -3.619, 6.72], [-2.55, -7.226, 6.72], [-2.55, -3.619, 6.72], [-2.55, -0.013, 6.72], [-5.1, -0.013, 6.72], [-3.825, -4.495, 6.745], [-3.825, -0.888, 6.745], [-1.275, -4.495, 6.745], [-1.275, -0.888, 6.745], [-3.825, -8.102, 6.745], [-6.375, -8.102, 6.745], [-3.825, -5.42, 8.065], [-3.825, -1.813, 8.065], [-6.376, -5.42, 8.065], [-1.275, -1.813, 8.065], [-3.825, -9.027, 8.065], [-6.376, -9.027, 8.065], [-5.1, -6.318, 8.053], [-5.1, -2.712, 8.053], [-2.55, -6.318, 8.053], [-2.55, -2.712, 8.053], [-5.1, -9.925, 8.053], [-2.55, -9.925, 8.053], [-5.101, -7.213, 9.327], [-5.101, -3.607, 9.327], [-2.55, -7.213, 9.327], [-2.55, -3.607, 9.327], [-2.55, 0.0, 9.327], [0.0, 0.0, 9.327], [-3.826, -4.508, 9.327], [-3.826, -0.902, 9.327], [-1.275, -4.508, 9.327], [-1.275, -0.902, 9.327], [-3.826, -8.115, 9.327], [-6.376, -8.115, 9.327], [-3.826, -5.413, 10.596], [-3.828, -1.808, 10.588], [-6.374, -5.413, 10.597], [-1.272, -1.808, 10.589], [-3.825, -9.015, 10.606], [-6.376, -9.015, 10.604], [-5.1, -6.317, 10.619], [-5.101, -2.706, 10.608], [-2.55, -6.314, 10.616], [-2.55, -2.706, 10.593], [-5.101, -9.919, 10.588], [-2.551, -9.913, 10.624], [-5.099, -7.213, 11.897], [-5.1, -3.6, 11.882], [-2.55, -7.22, 11.918], [-2.55, -3.619, 11.867], [-2.55, -0.026, 11.833], [-5.101, -0.009, 11.902], [-3.829, -4.491, 11.874], [-3.83, -0.9, 11.866], [-1.27, -4.491, 11.876], [-1.271, -0.9, 11.868], [-3.827, -8.101, 11.918], [-6.374, -8.1, 11.916], [-3.817, -5.456, 13.09], [-3.805, -1.867, 13.08], [-6.382, -5.452, 13.097], [-1.297, -1.866, 13.086], [-3.852, -9.104, 13.144], [-6.357, -9.107, 13.131], [-5.097, -6.266, 13.206], [-5.098, -2.686, 13.208], [-2.547, -6.268, 13.143], [-2.548, -2.698, 13.077], [-5.102, -9.95, 13.034], [-2.55, -9.94, 13.206], [-7.674, -5.643, 15.082], [-5.11, -4.339, 14.844], [-7.684, -2.457, 15.042], [-7.666, -8.925, 15.142], [-10.203, -7.504, 14.953], [-7.671, -11.968, 14.955], [-10.24, -10.422, 14.922], [-8.457, -7.253, 17.316], [-5.801, -5.815, 17.198], [-8.485, -4.152, 17.299], [-8.499, -10.518, 17.282], [-5.786, -8.838, 17.329], [-5.851, -2.76, 17.219], [-11.052, -11.851, 17.329], [-7.66, -5.761, 19.624], [-5.11, -4.215, 19.624], [-7.66, -2.67, 19.624], [-7.66, -8.852, 19.624], [-10.211, -7.307, 19.624], [-7.66, -11.944, 19.624], [-10.211, -10.398, 19.624], [-8.51, -7.307, 21.937], [-5.96, -5.761, 21.937], [-8.51, -4.215, 21.937], [-8.51, -10.398, 21.937], [-5.96, -8.852, 21.937], [-5.96, -2.67, 21.937], [-11.061, -11.944, 21.937]]}, "structure_relaxed_by_DFT": {"cell_angstrom": [[-5.101, 0.0, 0.0], [-2.55, -10.82, 0.0], [0.0, 0.0, 27.437]], "elements": ["B", "B", "B", "B", "B", "B", "N", "N", "N", "N", "N", "N", "B", "B", "B", "B", "B", "B", "N", "N", "N", "N", "N", "N", "B", "B", "B", "B", "B", "B", "N", "N", "N", "N", "N", "N", "B", "B", "B", "B", "B", "B", "N", "N", "N", "N", "N", "N", "B", "B", "B", "B", "B", "B", "N", "N", "N", "N", "N", "N", "B", "B", "B", "B", "B", "B", "N", "N", "N", "N", "N", "N", "B", "B", "B", "B", "B", "B", "N", "N", "N", "N", "N", "N", "Ti", "Ti", "Ti", "Ti", "Ti", "Ti", "Ti", "Ti", "Ti", "Ti", "Ti", "Ti", "Ti", "Ti", "Ti", "Ti", "Ti", "Ti", "Ti", "Ti", "Ti", "Ti", "Ti", "Ti", "Ti", "Ti", "Ti", "Ti"], "positions_angstrom": [[-3.825, -5.598, 5.712], [-3.825, -1.991, 5.712], [-6.375, -5.598, 5.712], [-1.275, -1.991, 5.712], [-3.825, -9.204, 5.712], [-6.375, -9.204, 5.712], [-5.1, -6.26, 5.5], [-5.1, -2.654, 5.5], [-2.55, -6.26, 5.5], [-2.55, -2.654, 5.5], [-5.1, -9.867, 5.5], [-2.55, -9.867, 5.5], [-5.1, -7.226, 6.72], [-5.1, -3.619, 6.72], [-2.55, -7.226, 6.72], [-2.55, -3.619, 6.72], [-2.55, -0.013, 6.72], [-5.1, -0.013, 6.72], [-3.825, -4.495, 6.745], [-3.825, -0.888, 6.745], [-1.275, -4.495, 6.745], [-1.275, -0.888, 6.745], [-3.825, -8.102, 6.745], [-6.375, -8.102, 6.745], [-3.825, -5.42, 8.065], [-3.825, -1.813, 8.065], [-6.376, -5.42, 8.065], [-1.275, -1.813, 8.065], [-3.825, -9.027, 8.065], [-6.376, -9.027, 8.065], [-5.1, -6.318, 8.053], [-5.1, -2.712, 8.053], [-2.55, -6.318, 8.053], [-2.55, -2.712, 8.053], [-5.1, -9.925, 8.053], [-2.55, -9.925, 8.053], [-5.101, -7.213, 9.327], [-5.101, -3.607, 9.327], [-2.55, -7.213, 9.327], [-2.55, -3.607, 9.327], [-2.55, 0.0, 9.327], [0.0, 0.0, 9.327], [-3.826, -4.508, 9.327], [-3.826, -0.902, 9.327], [-1.275, -4.508, 9.327], [-1.275, -0.902, 9.327], [-3.826, -8.115, 9.327], [-6.376, -8.115, 9.327], [-3.826, -5.416, 10.604], [-3.828, -1.811, 10.596], [-6.375, -5.416, 10.605], [-1.274, -1.811, 10.596], [-3.828, -9.017, 10.612], [-6.374, -9.016, 10.611], [-5.1, -6.314, 10.616], [-5.101, -2.708, 10.609], [-2.55, -6.316, 10.616], [-2.55, -2.711, 10.591], [-5.101, -9.92, 10.587], [-2.551, -9.912, 10.62], [-5.099, -7.214, 11.903], [-5.099, -3.607, 11.894], [-2.55, -7.224, 11.924], [-2.549, -3.627, 11.872], [-2.554, -0.03, 11.845], [-5.102, -0.006, 11.906], [-3.826, -4.501, 11.883], [-3.831, -0.903, 11.867], [-1.271, -4.5, 11.882], [-1.273, -0.902, 11.869], [-3.831, -8.105, 11.912], [-6.372, -8.103, 11.909], [-3.81, -5.452, 13.103], [-3.798, -1.856, 13.077], [-6.384, -5.452, 13.107], [-1.307, -1.86, 13.079], [-3.866, -9.098, 13.136], [-6.349, -9.091, 13.132], [-5.094, -6.247, 13.204], [-5.096, -2.668, 13.205], [-2.543, -6.292, 13.166], [-2.55, -2.705, 13.067], [-5.107, -9.953, 13.036], [-2.549, -9.924, 13.201], [-7.668, -5.68, 15.104], [-5.131, -4.342, 14.821], [-7.666, -2.529, 15.029], [-7.703, -8.931, 15.084], [-10.249, -7.484, 14.951], [-7.686, -12.003, 14.923], [-10.236, -10.463, 14.932], [-8.474, -7.335, 17.205], [-5.804, -5.807, 17.163], [-8.527, -4.18, 17.229], [-8.516, -10.536, 17.198], [-5.875, -8.887, 17.243], [-5.875, -2.807, 17.151], [-11.087, -11.926, 17.254], [-7.732, -5.784, 19.505], [-5.182, -4.238, 19.505], [-7.732, -2.692, 19.505], [-7.732, -8.875, 19.505], [-10.282, -7.33, 19.505], [-7.732, -11.967, 19.505], [-10.282, -10.421, 19.505], [-8.582, -7.33, 21.818], [-6.032, -5.784, 21.818], [-8.582, -4.238, 21.818], [-8.582, -10.421, 21.818], [-6.032, -8.875, 21.818], [-6.032, -2.692, 21.818], [-11.132, -11.967, 21.818]]}, "notes_on_the_results": {"warnings": ["By PET-MAD's energies of known phases, these two would react, by 0.80 eV an atom. This is their contact before any new phase has grown."]}, "run_times": ["search of a film's placings with PET-MAD (112 atoms): 90 s on 16 vCPUs (AMD EPYC).", "r²SCAN+rVV10 relaxation of a slab, 5 runs (28 to 112 atoms): 56 to 319 s each on 16 vCPUs (AMD EPYC, Intel Xeon).", "r²SCAN+rVV10 levels of a slab (112 atoms): 97 s on 16 vCPUs (AMD EPYC)."]}